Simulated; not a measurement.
{"formula": "Y2Cu3Ga5", "space_group": "P-4m2", "property": "optical response and colour of a metal", "method": {"name": "r²SCAN", "program": "dft", "known_error": "In our tests on 21 metals, its reflectance near 633 nm missed the measured one by 4 percentage points in the median, but by 19 to 28 in copper, TiN and AuAl₂, and in an earlier test by 38 in VN."}, "notes": ["The spectrum is that of independent particles, without local fields or spin–orbit coupling. The free electrons' damping isn't calculated, but taken as 0.1 eV. The transitions between bands are smeared by 0.1 eV, and their lifetimes, which would smooth peaks and dips, are left out.", "A reflectance is a flat surface's at normal incidence, and the colour is that of its mirror reflection in daylight. They and ε are means over polarisations. The film is free-standing and has that mean ε, and the sunlight is AM1.5G. The sphere is far smaller than the wavelength, and a value for a range is a mean over photon energy.", "r²SCAN puts the filled d bands of Cu too high, so any transitions from them begin too low, in a true metal by some tenths of an eV.", "The lowest plasmon is taken as the first energy at which ε₁ rises through zero with an ε₂ under 2, or under 5 if that zero is sharp. The strongest peak of energy loss can lie far higher. Over 8 eV ε₁ often grazes zero, so the plasmon can be many eV wide, and another zero could have counted. Its energy hasn't been tested against measurement."], "values": {"unscreened_plasma_energy_of_free_electrons_eV": 5.32, "least_unscreened_plasma_energy_over_polarisations_eV": 5.16, "polarisation_of_plasmon_and_onset": "none, as they are those of the mean ε", "lowest_plasmon_eV": 14.22, "interband_onset_eV": null, "reflectance_percent": {"450 nm": 48, "550 nm": 52, "633 nm": 54, "650 nm": 54}, "permittivity_at_633_nm": {"ε1": -2.1, "ε2": 17}, "interband_ε2": {"0.5 eV": 57, "0.75 eV": 35, "1 eV": 22, "1.25 eV": 16, "1.5 eV": 15, "2 eV": 16, "3 eV": 13, "5 eV": 10}, "plasmonic_quality_−ε1/ε2_at_633_nm": 0.12, "colour_CIELAB": {"L*": 77, "a*": 0, "b*": 4, "C*": 4}, "sunlight_absorbed_by_an_opaque_piece_percent": 39, "daylight_through_a_10_nm_film_percent": 28, "width_of_hyperbolic_range_eV": 0.0, "absorption_of_a_small_sphere_in_water_um2_per_um3": {"400 to 700 nm": 17, "700 to 1350 nm": 6.6}, "mean_interband_ε2_from_800_to_2500_nm": 26}, "structure": {"cell": {"a": 4.099, "c": 10.255}, "sites": [["Y", "2g", 0, 0.5, 0.2414], ["Cu", "1a", 0, 0, 0], ["Cu", "1b", 0.5, 0.5, 0], ["Cu", "1c", 0.5, 0.5, 0.5], ["Ga", "1d", 0, 0, 0.5], ["Ga", "2g", 0, 0.5, 0.6392], ["Ga", "2g", 0, 0.5, 0.8775]], "relaxed_in": "r²SCAN", "starting_structure": "a guess, made by putting other elements into another crystal's structure, and relaxing or resizing it with learned potentials"}, "ground_state": {"method": "r²SCAN", "program": "dft", "energy_above_hull_meV_per_atom": 27, "magnetic_order": "none"}, "notes_on_the_results": {"notes": ["The free electrons' plasma energy is 5.32 eV (5.2 across c and 5.6 along c). The mean ε₁ first rises through zero at 2.58 eV, but with an ε₂ of 14 that is too damped to count as a plasmon. The lowest zero that is sharp, or has little loss, is the plasmon at 14.22 eV.", "The mean ε₂ of the transitions between bands is already over 1 at 0.3 eV, the lowest energy that is looked at, so no onset is given. A clear window, in which it stays under 1 just above the plasmon, is looked for only where the plasmon lies under 5 eV.", "At 633 nm, depending on the polarisation, it reflects 53% across c and 56% along c, a contrast of 3 points.", "The absorption of a small sphere of it in water has no strong, clear peak between 0.5 and 5 eV, but rises to 53 μm² per μm³ by 5 eV. The sphere's plasmon needs ε₁ near −3.5 and a small ε₂.", "From 2.50 eV to 3.16 eV, ε₁ is negative for one polarisation and positive for another, and that is the widest of several such stretches. But to count as hyperbolic it has to be larger in size than ε₂ in both, and no such range is 0.05 eV wide. Within that stretch it comes nearest at 2.64 eV, where ε is 1.2 + 15i across c and −1.9 + 13i along c.", "The remaining notes are on the crystal's structure and ground state.", "The crystal lies 27 meV per atom above another structure of this formula, one from Alexandria in space group Ibam."]}, "run_times": {"this_property": ["r²SCAN single point with independent-particle optics (10 atoms, 384 k-points, 192-point k-mesh for the optics, 136 bands, k·p interpolation between the k-points): 2.6 min on 4 vCPUs (Intel Xeon)."]}}